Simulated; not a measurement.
{"formula": "NiF2", "space_group": "P4_2/mnm", "property": "sound speeds, the Debye temperature, and rough estimates of the thermal conductivity", "method": {"name": "Christoffel's equation for sound, starting from the crystal as relaxed in r²SCAN+rVV10", "program": "dft", "run_in": "r²SCAN+rVV10", "by_quantity": ["Debye temperature, longitudinal speed of sound, transverse speed of sound: r²SCAN+rVV10, from the elastic constants"], "in_general": "The elastic constants, from strained cells in the ground state's own method, give the speeds and the Debye temperature. Cahill's model gives the conductivity of a glass, and Slack's formula a rough one for the crystal, with no scattering calculated and the anharmonicity guessed from Poisson's ratio. In our test on 51 measured crystals, with r²SCAN's elastic constants, Slack's was typically off by a factor of 2.6, either way. The ground state's own program gives the stresses. Our own scripts fit the elastic constants to them, and apply the published formulas."}, "structure": {"cell": {"a": 4.627, "c": 3.055}, "sites": [["Ni", "2a", 0, 0, 0], ["F", "4f", 0.3027, 0.3027, 0]], "relaxed_in": "r²SCAN+rVV10", "starting_structure": "a measured one from the Crystallography Open Database"}, "values": {"longitudinal_sound_speed_of_a_polycrystal_in_km/s": 5.95, "shear_sound_speed_of_a_polycrystal_in_km/s": 2.61, "Debye_mean_of_the_sound_speeds_in_km/s": 2.79, "highest_sound_speed_in_any_direction_in_km/s": 7.03, "lowest_sound_speed_in_any_direction_in_km/s": 0.93, "acoustic_impedance_of_a_polycrystal_in_MRayl": 29.2, "Debye_temperature_from_the_elastic_constants_in_K": 375, "least_lattice_thermal_conductivity_at_300_K_by_Cahill's_model_in_W/(m_K)": 1.07, "lattice_thermal_conductivity_at_300_K_by_Slack's_formula_in_W/(m_K)": 1.9}, "notes_on_the_results": {"notes": ["Sound, from the elastic constants by the DFT code's r²SCAN+rVV10: in a polycrystal 5.95 km/s lengthwise and 2.61 in shear, from a bulk modulus of 129 GPa, a shear modulus of 33.3 GPa and a density of 4.91 g/cm³. Its acoustic impedance is 29.2 MRayl.", "The three waves' speeds in km/s are 5.33, 4.68 and 3.00 along a; 6.81, 3.00 and 3.00 along c. Over all directions they range from 0.93 to 7.03.", "Debye temperature: 375 K, from a mean speed of 2.79 km/s, which is over the single crystal's directions and weights the slowest waves most.", "Cahill's model gives 1.07 W/(m K) at 300 K for the conductivity that its lattice would have as a glass, which is roughly the least that it could have.", "Slack's formula gives 1.9 W/(m K) at 300 K, for 6 atoms in the primitive cell and a Grüneisen parameter of 2.42, which is only guessed from Poisson's ratio, 0.38. No scattering of phonons was calculated."]}, "run_times": {"this_calculation": ["r²SCAN+rVV10 relaxation in a fixed cell for the elastic constants, 5 runs (6 atoms, 300 k-points, spin-polarised): from 11 s (1 step) to 68 s (7 steps) on 16 vCPUs, summing to 2.8 min."]}}